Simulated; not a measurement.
{"formula": "Sc3MgAg", "space_group": "Cmcm", "property": "orbital make-up of the electronic states", "method": {"name": "r²SCAN, with Löwdin's projections of the states", "program": "our DFT code", "known_error": "In our tests on 61 crystals, our DFT code and VASP agreed within 0.05 eV on a centre and 1 point on a share nine times in ten, but another choice of orbitals often changes a share by 10 to 60% of itself, and typically moves a centre by 0.1 eV, or by 0.3 for an early metal's d and 0.7 for a metal's p."}, "notes": ["Our DFT code projects the states on free atoms' orbitals, made orthogonal by Löwdin's method, and our own script averages over energy, so counts and shares are approximate.", "A shell's centre is the mean energy of the middle 80% of its filled states, over all its element's atoms, and its marks are the means around their 10% and 90% points. Its count includes its share of the bonds, so a formally empty shell has one too.", "Energies are from the Fermi level, and states are counted down to −12 eV, or −17 for Sc 3d. A shell may have gaps between its marks, so its centre is a mean and needn't be a level. Weight in a distant band can pull a mark far out, and the centre too.", "Densities of states are of both spins, and are converged to about 5%, except beside narrow peaks and in dips. Those at the Fermi level are averaged over about 0.1 eV, so beside a steep edge they take in its tail.", "The rest of the states lies in shells that aren't named, such as most elements' outer s, or in no orbital, as between the atoms. Most metals' empty p shells aren't projected on, so their neighbours' counts and shares take in part of that weight.", "The d shell of Sc is wide enough to take in part of the neighbours' states, so its weight in the filled states and at the Fermi level can be too high.", "The remaining notes are on the crystal's structure and ground state.", "r²SCAN can give a metal moments that are too large, or that the real one lacks, and can choose the wrong order."], "caution": "The crystal's structure or ground state is in some doubt; see the notes after the results.", "structure": {"cell": {"a": 4.854, "b": 18.867, "c": 4.829}, "sites": [["Sc", "4c", 0, 0.0553, 0.25], ["Sc", "4c", 0, 0.2499, 0.25], ["Sc", "4c", 0, 0.4415, 0.25], ["Mg", "4c", 0, 0.8478, 0.25], ["Ag", "4c", 0, 0.6575, 0.25]], "relaxed_in": "r²SCAN", "starting_structure": "a calculated one from the Alexandria database"}, "values": {"filled_shells": {"Sc 3d": {"electrons_per_atom": 1.9, "centre_eV": -1.07, "lower_mark_eV": -3.4, "upper_mark_eV": -0.2}, "Ag 4d": {"electrons_per_atom": 9.7, "centre_eV": -5.06, "lower_mark_eV": -5.2, "upper_mark_eV": -4.8}}, "states_at_the_fermi_level_per_eV_per_atom": 0.72, "mean_states_per_eV_per_atom_in_ranges_from_the_fermi_level": {"−1.5 to 0 eV": 0.82, "−0.3 to 0 eV": 0.85, "0 to 0.3 eV": 0.8, "0 to 1.5 eV": 1.11}, "shares_at_the_fermi_level_percent": {"Sc 3d": 69, "Ag 4d": 2, "the rest": 29}, "states_at_the_fermi_level_per_eV_per_atom_of_its_element": {"Sc 3d": 0.82, "Ag 4d": 0.072}}, "ground_state": {"method": "r²SCAN", "program": "our DFT code", "energy_above_hull_meV_per_atom": 46, "magnetic_order": "ferromagnetic", "kind_of_order_is_decided_in_this_method": false}, "notes_on_the_results": {"notes": ["Within 1.5 eV of the Fermi level the density of states, per eV and atom and averaged over about 0.1 eV, is highest (1.76) at the upper end of that range. Within 1.5 eV of the Fermi level it is lowest (0.42) at the lower end of that range.", "The remaining notes are on the crystal's structure and ground state.", "The magnetic order is undecided, since the lowest states are too close to rank with confidence."]}, "run_times": {"this_property": ["Our DFT code, r²SCAN single point with density of states (10 atoms, 8×8×8 k-mesh, 14×14×14 k-mesh for the density of states, spin-polarised): 1.9 min on 16 vCPUs (AMD EPYC)."]}}